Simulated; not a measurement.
{"formula": "Ta4AuAlC2", "space_group": "P-6m2", "property": "plasma frequency and Fermi velocity", "method": {"name": "r²SCAN", "program": "The DFT code and BoltzTraP2 26.3.1", "known_error": "In our tests on 28 metals, its plasma frequencies missed the measured ones by 13% in the median and were mostly too high, most of all in the magnets Fe and FeSn, at 1.7 and 2.6 times the measured."}, "notes": ["BoltzTraP2 interpolated the bands from 144 irreducible k-points. The sums over the Fermi surface are at 300 K, without spin–orbit coupling. The plasma frequency is Drude's, unscreened. All electrons are taken to have one mean free path λ, which isn't calculated. Correlations that make electrons heavier are left out."], "structure": {"cell": {"a": 3.12, "c": 13.8}, "sites": [["Ta", "2g", 0, 0, 0.3386], ["Ta", "2h", "1/3", "2/3", 0.1628], ["Au", "1a", 0, 0, 0], ["Al", "1d", "1/3", "2/3", 0.5], ["C", "2i", "2/3", "1/3", 0.2491]], "relaxed_in": "r²SCAN", "starting_structure": "a calculated one from the Open Quantum Materials Database"}, "values": {"plasma_frequency_eV": 3.85, "rms_fermi_velocity_1e5_m_per_s": 5.01, "resistivity_times_mean_free_path_1e-16_ohm_m2": 17.6, "lowest_plasma_frequency_eV": 2.24, "highest_plasma_frequency_eV": 4.44, "resistivity_times_mean_free_path_along_best_axis_1e-16_ohm_m2": 13.1, "resistivity_times_mean_free_path_along_worst_axis_1e-16_ohm_m2": 56.0}, "ground_state": {"method": "r²SCAN", "program": "dft", "energy_above_hull_meV_per_atom": 86, "magnetic_order": "none"}, "notes_on_the_results": {"notes": ["The plasma frequency is 4.44 eV in the ab plane and 2.24 along c, with a root mean square of 3.85. On their own k-mesh, these sums have 0.33 states per eV and atom at the Fermi level.", "The resistivity times λ is 13.1 × 10⁻¹⁶ Ω m² in the ab plane and 56.0 along c, with a harmonic mean of 17.6."]}, "run_times": {"this_property": ["r²SCAN single point with band energies, 2 runs (8 atoms, 507 k-points): 16 s (bands at 81 k-points) and 19 s (bands at 144 k-points) on 4 vCPUs (AMD EPYC).", "r²SCAN single point with band energies (8 atoms, 507 k-points, bands at 320 k-points): 13 s on 16 vCPUs (AMD EPYC).", "BoltzTraP2, band interpolation and Boltzmann transport, 2 runs (8 atoms, 4 bands): 4 s (81 irreducible k-points) and 4 s (144 irreducible k-points) on 4 vCPUs (AMD EPYC).", "Together these used 6.3 vCPU-minutes."]}}